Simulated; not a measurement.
{"material": "amorphous SnO₂ on Si", "family": "amorphous insulators on silicon, germanium and other cubic channels", "design": {"channel": "Si", "host": "Sn", "guest": null, "share": 0.5, "nitrogen": 0}, "what": "one periodic stack of amorphous SnO₂ and Si(001), with two interfaces", "formula": "Sn40O96Si88", "method": "A stack is periodic, with two abrupt interfaces on Si(001), and has no native oxide, interlayer, hydrogen or fixed charge. The insulator has just enough extra anions to take the electrons of the faces' cut bonds. The insulator was melted and quenched between the faces by the learned potential PET-MAD, with every mass set to 25 u, under restraints that keep the channel whole, its back bonds free of anions, the anions apart and the film unpolarised. Then r²SCAN relaxed it for up to about eight steps at one k-point, with the channel's inner planes held, and lined up the two sides by the potentials at their atoms. The insulator's edges are medians over 6 cells of the glass alone, which PET-MAD quenched and r²SCAN relaxed. They are from PBE0 with 1/ε∞ of exact exchange, in one snapshot of PET-MAD's zero-point and 300 K vibrations. The channel's edges are HSE06's at r²SCAN's lattice, with the valence edge raised as spin–orbit coupling raises r²SCAN's. The code is our DFT code, but for the channel's lattice and spin–orbit shift and the glass's ε∞, which are VASP's.", "check_against_measurements": {"summary": "This method failed its check, against internal photoemission from one group on 12 channels and photoemission from seven groups on silicon. Between channels, a change in the insulator's conduction edge over the channel's valence edge was 0.68 eV off (root mean square), where 0.5 was allowed and predicting no change gives 0.70. A change of insulator was 0.69 eV off for electrons, against 0.64, and 0.87 for holes, against 0.92. Without silica, both were about twice as far off as predicting no change. Against internal photoemission, the conduction edges of insulators other than silica lay 0.5 eV too low on silicon, on average, and 0.5 eV too high on germanium. Barriers for holes were 0.7 eV too high on average, and Al₂O₃'s and HfO₂'s on silicon 0.9 to 2.3 eV too high. Nine of the alloy channels weren't compared, SiGe among them. The channel's gap, which the barrier for electrons subtracts, is unchecked, as are the density, the permittivity and the bonds.", "properties": {}}, "caveats": ["The potential feels no long-range field, and it sets where the ions near the interface end up, and so the interface's dipole. Melting eight pairs again in r²SCAN moved their mean barriers by up to 0.7 eV, and the standard errors leave that out.", "A stack has a gap if r²SCAN gives it over 0.3 eV at its one k-point. The others are averaged in, and the mean is unsound if they are the majority.", "By our own rule, a cell is partly crystallised if its cations' strongest Bragg peak is over half a perfect crystal's. Glassy ones have 0.15 to 0.4 of it, and some lie between.", "The hybrid's gaps of these glasses can miss those of real films by about 2 eV either way. Silica's is 9.9 eV against a measured 8.9 (Afanas'ev and Stesmans, 2000)."], "this_stack": {"electron_barrier_ev": -1.171, "hole_barrier_ev": 2.943, "r2scan_gap_at_one_k_point_ev": 0.38}, "mean_of_all_stacks": {"electron_barrier_ev": null, "hole_barrier_ev": null, "percent_with_a_gap": 20.0}, "partly_crystallised": false, "strongest_bragg_peak_of_the_cations": 0.218, "mean_atom_of_the_channel_faces": {"bonds_to_insulator_anions": 2.125, "bonds_to_insulator_cations": 0.0, "bonds_along_the_face": 0.0, "share_with_under_four_bonds": 0.0}, "largest_force_left_ev_angstrom": 0.061, "quench_ps": 14.1, "structure_from_learned_potential": {"lattice_angstrom": [[10.88, 0.0, 0.0], [0.0, 10.88, 0.0], [0.0, 0.0, 32.671]], "sites_fractional": [["Si", 0.0219, 0.022, 0.4196], ["Si", 0.235, 0.2304, 0.4195], ["Si", 0.0072, 0.5316, 0.4186], ["Si", 0.1984, 0.7534, 0.4268], ["Si", 0.5213, 0.0202, 0.4194], ["Si", 0.7348, 0.22, 0.4195], ["Si", 0.5283, 0.5131, 0.4133], ["Si", 0.73, 0.7215, 0.4157], ["Si", 0.1237, 0.379, 0.3803], ["Si", 0.3779, 0.1262, 0.3766], ["Si", 0.119, 0.8786, 0.3756], ["Si", 0.3888, 0.6189, 0.3729], ["Si", 0.6329, 0.364, 0.3762], ["Si", 0.8759, 0.1204, 0.3768], ["Si", 0.6263, 0.8757, 0.3774], ["Si", 0.8718, 0.6242, 0.3723], ["Si", 0.9994, 0.2533, 0.3357], ["Si", 0.2525, 0.9997, 0.3345], ["Si", 0.999, 0.7521, 0.333], ["Si", 0.2477, 0.4985, 0.3347], ["Si", 0.4997, 0.2501, 0.3337], ["Si", 0.7519, 0.9974, 0.3342], ["Si", 0.5034, 0.7556, 0.3328], ["Si", 0.7489, 0.4943, 0.3329], ["Si", 0.125, 0.125, 0.2914], ["Si", 0.375, 0.375, 0.2914], ["Si", 0.125, 0.625, 0.2914], ["Si", 0.375, 0.875, 0.2914], ["Si", 0.625, 0.125, 0.2914], ["Si", 0.875, 0.375, 0.2914], ["Si", 0.625, 0.625, 0.2914], ["Si", 0.875, 0.875, 0.2914], ["Si", 0.0, 0.0, 0.2498], ["Si", 0.25, 0.25, 0.2498], ["Si", 0.0, 0.5, 0.2498], ["Si", 0.25, 0.75, 0.2498], ["Si", 0.5, 0.0, 0.2498], ["Si", 0.75, 0.25, 0.2498], ["Si", 0.5, 0.5, 0.2498], ["Si", 0.75, 0.75, 0.2498], ["Si", 0.125, 0.375, 0.2081], ["Si", 0.375, 0.125, 0.2081], ["Si", 0.125, 0.875, 0.2081], ["Si", 0.375, 0.625, 0.2081], ["Si", 0.625, 0.375, 0.2081], ["Si", 0.875, 0.125, 0.2081], ["Si", 0.625, 0.875, 0.2081], ["Si", 0.875, 0.625, 0.2081], ["Si", 0.0, 0.25, 0.1665], ["Si", 0.25, 0.0, 0.1665], ["Si", 0.0, 0.75, 0.1665], ["Si", 0.25, 0.5, 0.1665], ["Si", 0.5, 0.25, 0.1665], ["Si", 0.75, 0.0, 0.1665], ["Si", 0.5, 0.75, 0.1665], ["Si", 0.75, 0.5, 0.1665], ["Si", 0.125, 0.125, 0.1249], ["Si", 0.375, 0.375, 0.1249], ["Si", 0.125, 0.625, 0.1249], ["Si", 0.375, 0.875, 0.1249], ["Si", 0.625, 0.125, 0.1249], ["Si", 0.875, 0.375, 0.1249], ["Si", 0.625, 0.625, 0.1249], ["Si", 0.875, 0.875, 0.1249], ["Si", 0.9998, 0.9996, 0.0827], ["Si", 0.2565, 0.2441, 0.0844], ["Si", 0.9996, 0.5044, 0.0829], ["Si", 0.2448, 0.7526, 0.0811], ["Si", 0.5013, 0.9945, 0.0812], ["Si", 0.7474, 0.2485, 0.0819], ["Si", 0.5021, 0.4983, 0.0815], ["Si", 0.7525, 0.7432, 0.0845], ["Si", 0.1316, 0.3744, 0.047], ["Si", 0.3715, 0.118, 0.0393], ["Si", 0.116, 0.8748, 0.0373], ["Si", 0.3735, 0.6257, 0.0418], ["Si", 0.6209, 0.3679, 0.0371], ["Si", 0.8792, 0.1281, 0.0413], ["Si", 0.6204, 0.8516, 0.0428], ["Si", 0.8706, 0.6239, 0.0392], ["Si", 0.0159, 0.2621, 0.0009], ["Si", 0.2145, 0.0297, 0.9971], ["Si", 0.9572, 0.7784, 0.9951], ["Si", 0.2652, 0.4788, 0.0033], ["Si", 0.4646, 0.266, 0.9954], ["Si", 0.7551, 0.9803, 0.008], ["Si", 0.5016, 0.7234, 0.9932], ["Si", 0.7838, 0.4599, 0.9994], ["O", 0.0005, 0.1281, 0.7332], ["O", 0.4398, 0.8624, 0.7246], ["Sn", 0.4915, 0.6807, 0.7484], ["Sn", 0.2564, 0.944, 0.6794], ["O", 0.2221, 0.8177, 0.5533], ["O", 0.4511, 0.9385, 0.5558], ["O", 0.9283, 0.5037, 0.4633], ["O", 0.8826, 0.0482, 0.6444], ["Sn", 0.9102, 0.3439, 0.5011], ["O", 0.1963, 0.5369, 0.9636], ["O", 0.668, 0.7919, 0.6423], ["O", 0.7674, 0.4815, 0.9499], ["O", 0.2646, 0.7854, 0.6481], ["O", 0.9933, 0.9944, 0.5648], ["O", 0.4512, 0.2219, 0.7163], ["O", 0.2244, 0.3454, 0.7558], ["O", 0.987, 0.7204, 0.9502], ["O", 0.4933, 0.4859, 0.5435], ["O", 0.6612, 0.7421, 0.7265], ["O", 0.2016, 0.0002, 0.622], ["Sn", 0.0425, 0.2891, 0.7622], ["O", 0.3807, 0.7879, 0.8801], ["Sn", 0.3171, 0.6067, 0.6519], ["O", 0.5633, 0.977, 0.9002], ["Sn", 0.9009, 0.4814, 0.8299], ["O", 0.4253, 0.6964, 0.602], ["O", 0.169, 0.5976, 0.6916], ["O", 0.4598, 0.717, 0.5118], ["O", 0.7911, 0.2169, 0.9414], ["O", 0.4649, 0.9564, 0.4591], ["O", 0.7224, 0.1069, 0.794], ["O", 0.0474, 0.0864, 0.898], ["Sn", 0.3435, 0.8745, 0.5988], ["Sn", 0.1502, 0.0526, 0.8506], ["O", 0.6165, 0.3415, 0.7845], ["O", 0.7271, 0.4361, 0.8557], ["O", 0.1127, 0.6149, 0.8806], ["O", 0.1325, 0.2174, 0.8164], ["O", 0.4368, 0.504, 0.7588], ["O", 0.8558, 0.887, 0.9858], ["O", 0.3234, 0.0913, 0.8796], ["O", 0.2248, 0.8209, 0.47], ["O", 0.7435, 0.2331, 0.7212], ["O", 0.6628, 0.4815, 0.7044], ["Sn", 0.8373, 0.0831, 0.7008], ["Sn", 0.2363, 0.2319, 0.5227], ["O", 0.1292, 0.1247, 0.4244], ["O", 0.0719, 0.9123, 0.6858], ["Sn", 0.3958, 0.9289, 0.9165], ["O", 0.5545, 0.5998, 0.9714], ["O", 0.0084, 0.7561, 0.6118], ["Sn", 0.0264, 0.6209, 0.6559], ["O", 0.1717, 0.5728, 0.61], ["O", 0.0642, 0.4567, 0.8023], ["Sn", 0.116, 0.4605, 0.9163], ["Sn", 0.8456, 0.7401, 0.7486], ["O", 0.1133, 0.1382, 0.9939], ["Sn", 0.4984, 0.4736, 0.8199], ["O", 0.7914, 0.3637, 0.5455], ["O", 0.8626, 0.9307, 0.7354], ["Sn", 0.5599, 0.6407, 0.5653], ["O", 0.6328, 0.6952, 0.8968], ["Sn", 0.2542, 0.7318, 0.843], ["O", 0.5837, 0.2149, 0.8736], ["O", 0.5838, 0.6344, 0.8081], ["O", 0.2857, 0.2733, 0.4628], ["O", 0.2102, 0.5562, 0.515], ["Sn", 0.8304, 0.9889, 0.8254], ["Sn", 0.3826, 0.5484, 0.5012], ["O", 0.4909, 0.4458, 0.8863], ["Sn", 0.368, 0.8881, 0.5044], ["O", 0.362, 0.3736, 0.9864], ["O", 0.7998, 0.2753, 0.4593], ["Sn", 0.8196, 0.5037, 0.5821], ["O", 0.9858, 0.9701, 0.4643], ["O", 0.0522, 0.2443, 0.5057], ["Sn", 0.3704, 0.9428, 0.7759], ["Sn", 0.7851, 0.4092, 0.7407], ["O", 0.9655, 0.5453, 0.5432], ["Sn", 0.568, 0.885, 0.6806], ["O", 0.4459, 0.4703, 0.4518], ["O", 0.3675, 0.7582, 0.7888], ["O", 0.8342, 0.8687, 0.874], ["O", 0.2364, 0.0323, 0.5099], ["O", 0.9741, 0.3902, 0.8809], ["O", 0.8654, 0.321, 0.7965], ["Sn", 0.6491, 0.1178, 0.9238], ["O", 0.4791, 0.657, 0.6855], ["O", 0.8734, 0.6415, 0.8586], ["Sn", 0.9376, 0.2233, 0.907], ["O", 0.4916, 0.2223, 0.9465], ["O", 0.799, 0.7611, 0.458], ["Sn", 0.0474, 0.9451, 0.7494], ["O", 0.8223, 0.5665, 0.7775], ["O", 0.361, 0.4323, 0.6629], ["O", 0.124, 0.853, 0.8716], ["O", 0.7401, 0.6413, 0.5426], ["O", 0.9096, 0.4981, 0.6331], ["O", 0.2366, 0.3527, 0.886], ["Sn", 0.7104, 0.7261, 0.8454], ["Sn", 0.712, 0.26, 0.8312], ["Sn", 0.0179, 0.9421, 0.6225], ["O", 0.018, 0.7718, 0.7685], ["O", 0.6275, 0.1211, 0.4321], ["O", 0.9554, 0.3879, 0.721], ["O", 0.2381, 0.9303, 0.8159], ["O", 0.2619, 0.9879, 0.9528], ["O", 0.0144, 0.7624, 0.5184], ["Sn", 0.876, 0.6589, 0.5002], ["O", 0.4412, 0.825, 0.9653], ["Sn", 0.4064, 0.2605, 0.8864], ["O", 0.3266, 0.6903, 0.4129], ["Sn", 0.6223, 0.5298, 0.9185], ["O", 0.6502, 0.0292, 0.7054], ["Sn", 0.5887, 0.1582, 0.7487], ["Sn", 0.1223, 0.6561, 0.5585], ["Sn", 0.6843, 0.6275, 0.67], ["O", 0.4278, 0.9641, 0.6497], ["O", 0.752, 0.8338, 0.799], ["O", 0.396, 0.3156, 0.8251], ["O", 0.0444, 0.3108, 0.9509], ["Sn", 0.2236, 0.3869, 0.8213], ["O", 0.2322, 0.9982, 0.7376], ["O", 0.6616, 0.5542, 0.6119], ["O", 0.8697, 0.6663, 0.6913], ["Sn", 0.9834, 0.7579, 0.8913], ["O", 0.3143, 0.5513, 0.8307], ["O", 0.0037, 0.0076, 0.809], ["O", 0.6312, 0.6141, 0.429], ["Sn", 0.3678, 0.3784, 0.719], ["O", 0.0973, 0.6436, 0.4339], ["O", 0.8973, 0.367, 0.0052], ["O", 0.8168, 0.1394, 0.8652], ["O", 0.6524, 0.0404, 0.9789], ["Sn", 0.0799, 0.9382, 0.5159], ["O", 0.4858, 0.0687, 0.7894]]}, "structure_after_r2scan": {"lattice_angstrom": [[10.88, 0.0, 0.0], [0.0, 10.88, 0.0], [0.0, 0.0, 32.671]], "sites_fractional": [["Si", 0.0235, 0.0239, 0.4164], ["Si", 0.2361, 0.2317, 0.4178], ["Si", 0.0095, 0.5308, 0.4176], ["Si", 0.1964, 0.7543, 0.4261], ["Si", 0.5233, 0.0183, 0.4158], ["Si", 0.7312, 0.2203, 0.417], ["Si", 0.5311, 0.5154, 0.4122], ["Si", 0.7345, 0.7212, 0.4147], ["Si", 0.1259, 0.38, 0.3796], ["Si", 0.3779, 0.1266, 0.3758], ["Si", 0.12, 0.878, 0.3742], ["Si", 0.3886, 0.6202, 0.3732], ["Si", 0.6312, 0.3653, 0.3751], ["Si", 0.8757, 0.1224, 0.3757], ["Si", 0.6309, 0.8748, 0.3763], ["Si", 0.8727, 0.622, 0.3718], ["Si", 0.0003, 0.2546, 0.335], ["Si", 0.2532, 0.0001, 0.3337], ["Si", 0.9992, 0.7507, 0.3324], ["Si", 0.2495, 0.501, 0.3343], ["Si", 0.4991, 0.2498, 0.3329], ["Si", 0.7527, 0.9982, 0.3332], ["Si", 0.5032, 0.7555, 0.3329], ["Si", 0.7487, 0.4943, 0.3321], ["Si", 0.125, 0.125, 0.2914], ["Si", 0.375, 0.375, 0.2914], ["Si", 0.125, 0.625, 0.2914], ["Si", 0.375, 0.875, 0.2914], ["Si", 0.625, 0.125, 0.2914], ["Si", 0.875, 0.375, 0.2914], ["Si", 0.625, 0.625, 0.2914], ["Si", 0.875, 0.875, 0.2914], ["Si", 0.0, 0.0, 0.2498], ["Si", 0.25, 0.25, 0.2498], ["Si", 0.0, 0.5, 0.2498], ["Si", 0.25, 0.75, 0.2498], ["Si", 0.5, 0.0, 0.2498], ["Si", 0.75, 0.25, 0.2498], ["Si", 0.5, 0.5, 0.2498], ["Si", 0.75, 0.75, 0.2498], ["Si", 0.125, 0.375, 0.2081], ["Si", 0.375, 0.125, 0.2081], ["Si", 0.125, 0.875, 0.2081], ["Si", 0.375, 0.625, 0.2081], ["Si", 0.625, 0.375, 0.2081], ["Si", 0.875, 0.125, 0.2081], ["Si", 0.625, 0.875, 0.2081], ["Si", 0.875, 0.625, 0.2081], ["Si", 0.0, 0.25, 0.1665], ["Si", 0.25, 0.0, 0.1665], ["Si", 0.0, 0.75, 0.1665], ["Si", 0.25, 0.5, 0.1665], ["Si", 0.5, 0.25, 0.1665], ["Si", 0.75, 0.0, 0.1665], ["Si", 0.5, 0.75, 0.1665], ["Si", 0.75, 0.5, 0.1665], ["Si", 0.125, 0.125, 0.1249], ["Si", 0.375, 0.375, 0.1249], ["Si", 0.125, 0.625, 0.1249], ["Si", 0.375, 0.875, 0.1249], ["Si", 0.625, 0.125, 0.1249], ["Si", 0.875, 0.375, 0.1249], ["Si", 0.625, 0.625, 0.1249], ["Si", 0.875, 0.875, 0.1249], ["Si", 0.005, 0.9968, 0.0833], ["Si", 0.2553, 0.2473, 0.0837], ["Si", 0.0012, 0.5049, 0.0825], ["Si", 0.2427, 0.7558, 0.0812], ["Si", 0.496, 0.0018, 0.0816], ["Si", 0.7415, 0.2546, 0.0841], ["Si", 0.5008, 0.5024, 0.0816], ["Si", 0.7549, 0.7402, 0.0832], ["Si", 0.143, 0.3876, 0.0457], ["Si", 0.3676, 0.1254, 0.0368], ["Si", 0.1154, 0.877, 0.0353], ["Si", 0.3768, 0.6371, 0.042], ["Si", 0.621, 0.3704, 0.0379], ["Si", 0.854, 0.1075, 0.0507], ["Si", 0.6237, 0.8646, 0.0462], ["Si", 0.8758, 0.6184, 0.0363], ["Si", 0.0412, 0.2874, 0.9947], ["Si", 0.2036, 0.0407, 0.9965], ["Si", 0.9586, 0.7799, 0.9937], ["Si", 0.2764, 0.4925, 0.0022], ["Si", 0.4691, 0.2737, 0.995], ["Si", 0.7532, 0.9799, 0.0059], ["Si", 0.5039, 0.7518, 0.9989], ["Si", 0.7936, 0.4409, 0.0012], ["O", 0.0251, 0.1525, 0.7294], ["O", 0.4535, 0.9348, 0.7155], ["Sn", 0.5318, 0.6947, 0.7504], ["Sn", 0.3006, 0.9688, 0.6776], ["O", 0.2445, 0.8253, 0.552], ["O", 0.4699, 0.9447, 0.5489], ["O", 0.9352, 0.4986, 0.4633], ["O", 0.9233, 0.0698, 0.6396], ["Sn", 0.9148, 0.3312, 0.4967], ["O", 0.2073, 0.5511, 0.9627], ["O", 0.7019, 0.7935, 0.6389], ["O", 0.7666, 0.4655, 0.9522], ["O", 0.2876, 0.8081, 0.6453], ["O", 0.0273, 0.0118, 0.5621], ["O", 0.4745, 0.2368, 0.7083], ["O", 0.2566, 0.3768, 0.7537], ["O", 0.9949, 0.7316, 0.948], ["O", 0.4949, 0.4847, 0.5425], ["O", 0.6869, 0.7707, 0.7264], ["O", 0.2407, 0.0239, 0.6196], ["Sn", 0.0697, 0.313, 0.7596], ["O", 0.3907, 0.8029, 0.8825], ["Sn", 0.3428, 0.6332, 0.6535], ["O", 0.5697, 0.9878, 0.9001], ["Sn", 0.9146, 0.5016, 0.8246], ["O", 0.4495, 0.7065, 0.6011], ["O", 0.1949, 0.6241, 0.6924], ["O", 0.4653, 0.7146, 0.5098], ["O", 0.8161, 0.2007, 0.9386], ["O", 0.4677, 0.9455, 0.4541], ["O", 0.754, 0.1168, 0.7857], ["O", 0.0673, 0.1157, 0.8937], ["Sn", 0.3727, 0.8877, 0.5952], ["Sn", 0.1757, 0.0791, 0.848], ["O", 0.6494, 0.3361, 0.7688], ["O", 0.7196, 0.4502, 0.841], ["O", 0.1318, 0.6374, 0.8788], ["O", 0.1666, 0.2418, 0.8126], ["O", 0.4853, 0.5196, 0.7615], ["O", 0.8539, 0.8871, 0.9849], ["O", 0.3409, 0.117, 0.8817], ["O", 0.2229, 0.8263, 0.4688], ["O", 0.7719, 0.2481, 0.7077], ["O", 0.6948, 0.5109, 0.7002], ["Sn", 0.8672, 0.0968, 0.6949], ["Sn", 0.242, 0.2312, 0.5203], ["O", 0.1316, 0.1248, 0.4233], ["O", 0.1115, 0.9341, 0.6825], ["Sn", 0.3995, 0.9469, 0.9181], ["O", 0.5737, 0.6305, 0.9799], ["O", 0.0368, 0.7791, 0.6103], ["Sn", 0.0572, 0.6498, 0.6555], ["O", 0.1897, 0.5887, 0.6109], ["O", 0.0869, 0.4752, 0.8012], ["Sn", 0.1331, 0.4838, 0.9123], ["Sn", 0.872, 0.7623, 0.7488], ["O", 0.0842, 0.1416, 0.9936], ["Sn", 0.5301, 0.5098, 0.8283], ["O", 0.8187, 0.3571, 0.5464], ["O", 0.8937, 0.9492, 0.7309], ["Sn", 0.5699, 0.6373, 0.5618], ["O", 0.6693, 0.7122, 0.9021], ["Sn", 0.2762, 0.763, 0.8386], ["O", 0.6057, 0.23, 0.8719], ["O", 0.608, 0.6724, 0.8125], ["O", 0.2865, 0.2783, 0.4611], ["O", 0.2167, 0.5654, 0.5155], ["Sn", 0.863, 0.0111, 0.8211], ["Sn", 0.3863, 0.5471, 0.4994], ["O", 0.5107, 0.4699, 0.893], ["Sn", 0.3751, 0.8875, 0.5012], ["O", 0.3709, 0.385, 0.9846], ["O", 0.7912, 0.2778, 0.458], ["Sn", 0.8319, 0.5084, 0.5774], ["O", 0.9837, 0.9758, 0.4617], ["O", 0.0566, 0.2323, 0.5024], ["Sn", 0.3983, 0.9762, 0.7725], ["Sn", 0.806, 0.4163, 0.7363], ["O", 0.9805, 0.5616, 0.5445], ["Sn", 0.593, 0.8806, 0.6776], ["O", 0.4548, 0.4664, 0.4516], ["O", 0.4051, 0.7916, 0.7826], ["O", 0.8576, 0.8963, 0.8733], ["O", 0.249, 0.0377, 0.5056], ["O", 0.978, 0.416, 0.8785], ["O", 0.8882, 0.3386, 0.7922], ["Sn", 0.659, 0.1279, 0.9226], ["O", 0.4881, 0.7053, 0.6895], ["O", 0.8915, 0.6617, 0.8553], ["Sn", 0.9487, 0.2444, 0.9014], ["O", 0.507, 0.2355, 0.9463], ["O", 0.8082, 0.7602, 0.4565], ["Sn", 0.0764, 0.9689, 0.745], ["O", 0.8443, 0.5838, 0.7722], ["O", 0.3982, 0.4652, 0.6654], ["O", 0.1397, 0.8798, 0.8681], ["O", 0.7484, 0.6353, 0.5366], ["O", 0.9069, 0.55, 0.6316], ["O", 0.2571, 0.3796, 0.8827], ["Sn", 0.7333, 0.7608, 0.8493], ["Sn", 0.7201, 0.2682, 0.8221], ["Sn", 0.059, 0.9648, 0.6197], ["O", 0.0462, 0.7975, 0.7669], ["O", 0.6247, 0.1217, 0.4305], ["O", 0.9807, 0.4108, 0.7177], ["O", 0.28, 0.9588, 0.8174], ["O", 0.2548, 0.0068, 0.9516], ["O", 0.0221, 0.7758, 0.5189], ["Sn", 0.8941, 0.6635, 0.4978], ["O", 0.4407, 0.846, 0.9682], ["Sn", 0.4282, 0.2832, 0.8865], ["O", 0.324, 0.6857, 0.4141], ["Sn", 0.6289, 0.5593, 0.9284], ["O", 0.6821, 0.0353, 0.6967], ["Sn", 0.6189, 0.1674, 0.7373], ["Sn", 0.1363, 0.6722, 0.5589], ["Sn", 0.752, 0.6332, 0.661], ["O", 0.4709, 0.9683, 0.6405], ["O", 0.7856, 0.853, 0.7988], ["O", 0.4321, 0.3471, 0.8263], ["O", 0.0587, 0.3353, 0.9469], ["Sn", 0.2549, 0.4147, 0.8178], ["O", 0.2532, 0.0289, 0.7367], ["O", 0.6754, 0.5532, 0.6075], ["O", 0.9085, 0.6978, 0.6913], ["Sn", 0.0063, 0.7769, 0.8893], ["O", 0.3446, 0.5801, 0.8287], ["O", 0.0359, 0.0322, 0.805], ["O", 0.6334, 0.6165, 0.4283], ["Sn", 0.4108, 0.3989, 0.7202], ["O", 0.0916, 0.6478, 0.4349], ["O", 0.8958, 0.325, 0.0048], ["O", 0.8406, 0.167, 0.8567], ["O", 0.6563, 0.0514, 0.978], ["Sn", 0.0891, 0.949, 0.5104], ["O", 0.5173, 0.1016, 0.7837]]}, "definitions": "The barrier for holes is the channel's valence edge less the insulator's, and that for electrons is the insulator's conduction edge less the channel's. By our own rule, the glass's valence edge passes over one filled level for every 20 anions, which in oxides usually puts it 0.2 to 0.7 eV under the highest, and with nitrogen can put it further. Its conduction edge passes over up to as many empty levels that are spread over fewer than ten atoms.", "notes_on_the_results": {"why_null": "Most of this design's stacks have no gap, so charge can cross their interfaces and pin the line-up. The mean barriers are left null, as are those of each stack with no gap."}, "run_times": ["r²SCAN and HSE06 on the channel's crystal in our DFT code (8 atoms): 26 s on 16 vCPUs (Intel Xeon).", "melt, quench and vibrations of the glass with PET-MAD, 6 runs (111 atoms): 838 to 2,584 s each on 4 vCPUs (AMD EPYC, Intel Xeon).", "r²SCAN relaxation of the glass in our DFT code, 6 runs (111 atoms): 96 to 337 s each on 16 vCPUs (AMD EPYC).", "levels of the glass in our DFT code, once with HSE06 and twice with dielectric-dependent PBE0, 6 runs (111 atoms): 281 to 1,157 s each on 16 vCPUs (AMD EPYC, Intel Xeon).", "melt and quench of the insulator on the channel with PET-MAD, 10 runs (224 atoms): 994 to 1,898 s each on 16 vCPUs (AMD EPYC, Intel Xeon).", "r²SCAN relaxation of the stack in our DFT code, 10 runs (224 atoms): 106 to 267 s each on 16 vCPUs (AMD EPYC, Intel Xeon)."]}